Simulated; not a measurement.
{"formula": "BaCa2BiAs", "space_group": "P4mm", "property": "effective masses", "method": {"name": "r²SCAN+rVV10 without spin–orbit coupling or phonons, as the bare bands' conductivity masses, averaged over each edge's carriers at 300 K", "program": "The DFT code and BoltzTraP2 26.3.1", "known_error": "Without spin–orbit coupling, masses in compounds of Tl, Pb, Bi, Po or At can be far off, and in our tests on two lead chalcogenides were about four times the measured ones or more."}, "notes": ["A carrier's mass is the harmonic mean over directions.", "The distance to the next band is the least at one k-point, among the states within 0.1 eV of the edge.", "Spin–orbit coupling on its heavy atoms can change the masses markedly.", "The remaining notes are on the crystal's structure and ground state.", "Without spin–orbit coupling, the gap in r²SCAN+rVV10 of a compound of Pb, Bi or Po can be far wider than the real one, as it is in PbTe and Bi₂Te₃.", "With spin–orbit coupling a gap in r²SCAN+rVV10 is usually too narrow, so it needn't be nearer the real one than the gap without."], "caution": "Some of these results are doubtful; see the notes after them.", "values": {"electron_mass_mₑ": 0.26, "electron_masses_by_direction_mₑ": {"in the ab plane": 0.24, "along c": 0.32}, "electron_density_of_states_mass_mₑ": 0.25, "effective_density_of_conduction_states_at_300_K_per_cm3": 3.2e+18, "conduction_bottom_at": "Γ", "distance_to_the_next_conduction_band_eV": 0.06, "hole_mass_mₑ": 1.4, "hole_masses_by_direction_mₑ": {"in the ab plane": 1.2, "along c": 2.2}, "hole_density_of_states_mass_mₑ": 2.3, "effective_density_of_valence_states_at_300_K_per_cm3": 8.8e+19, "valence_top_at": "R", "distance_to_the_next_valence_band_eV": 0.0}, "structure": {"cell": {"a": 5.318, "c": 7.054}, "sites": [["Ba", "1a", 0, 0, 0], ["Ca", "2c", 0.5, 0, 0.4284], ["Bi", "1b", 0.5, 0.5, 0.1457], ["As", "1a", 0, 0, 0.5571]], "relaxed_in": "r²SCAN+rVV10", "starting_structure": "a calculated one from the Alexandria database"}, "ground_state": {"method": "r²SCAN+rVV10", "program": "dft", "energy_above_hull_meV_per_atom": 101, "magnetic_order": "none"}, "notes_on_the_results": {"notes": ["With spin–orbit coupling the valence top is at Z, so the holes' masses may differ from these."]}, "run_times": {"this_property": ["r²SCAN+rVV10 single point with band energies, 2 runs (5 atoms, 54 k-points): 9 s (bands at 39 k-points) and 16 s (bands at 60 k-points) on 4 vCPUs (AMD EPYC).", "r²SCAN+rVV10 single point with band energies, 4 runs (5 atoms, 54 k-points): from 7 s (bands at 192 k-points) to 11 s (bands at 320 k-points) on 16 vCPUs (AMD EPYC), summing to 38 s.", "BoltzTraP2, band interpolation and Boltzmann transport (5 atoms, 5 bands, 505 irreducible k-points): 15 s on 4 vCPUs (AMD EPYC).", "Together these used 13 vCPU-minutes."]}}